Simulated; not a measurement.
{"formula": "MgPuF5", "space_group": "C2/c", "property": "effective masses", "method": {"name": "r²SCAN without spin–orbit coupling or phonons, as the bare bands' conductivity masses, averaged over each edge's carriers at 300 K", "program": "The DFT code and BoltzTraP2 26.3.1"}, "notes": ["A carrier's mass is the harmonic mean over directions.", "The distance to the next band is the least at one k-point, among the states within 0.1 eV of the edge.", "The moments are held in their order, which a real crystal may have lost at 300 K. Another order, even of nearly the same energy, can halve or double a heavy mass.", "Values are capped at 50 mₑ. A heavier mass is only rough, and the interpolation's noise can make it far too light.", "In reality an actinide's 5f bands are much changed by spin–orbit coupling and by correlation, which are left out, so the figures for any edge that is made of them are only a rough guide.", "Coordinates of k are in the reciprocal axes of the conventional cell.", "The remaining notes are on the crystal's structure and ground state.", "A partly filled 5f shell has several states in r²SCAN, and a calculation can end in one that is up to 0.1 eV per atom above the lowest, with another gap and another ranking of the magnetic orders.", "r²SCAN puts the filled 5f levels of plutonium too high and the empty ones too low, so the real gap may be much wider than r²SCAN's, as it was by 1.5 to 2 eV in our tests of three dioxides.", "With spin–orbit coupling a gap in r²SCAN is usually too narrow, so it needn't be nearer the real one than the gap without.", "r²SCAN can choose the wrong magnetic order, or give one to a crystal that really has none."], "caution": "Some of these results are doubtful; see the notes after them.", "values": {"electron_mass_mₑ": "over 50", "electron_masses_by_direction_mₑ": {"along c": "over 50", "along b": "over 50", "normal to the bc plane": "over 50"}, "electron_density_of_states_mass_mₑ": 37, "effective_density_of_conduction_states_at_300_K_per_cm3": 5.7e+21, "conduction_bottom_at": "zone-boundary point k = (0.5, 0.5, 0)", "distance_to_the_next_conduction_band_of_its_spin_eV": 0.37, "hole_mass_mₑ": "over 50", "hole_masses_by_direction_mₑ": {"along b": "over 50", "at 2° from a": "over 50", "at 2° from the normal to the ab plane": "over 50"}, "hole_density_of_states_mass_mₑ": 48, "effective_density_of_valence_states_at_300_K_per_cm3": 8.4e+21, "valence_top_at": "Γ", "distance_to_the_next_valence_band_of_its_spin_eV": 0.09}, "structure": {"cell": {"a": 9.215, "b": 6.605, "c": 7.802, "beta": 115.57}, "sites": [["Mg", "4a", 0, 0, 0], ["Pu", "4e", 0, 0.447, 0.25], ["F", "4e", 0, 0.0813, 0.25], ["F", "8f", 0.0144, 0.3004, 0.9726], ["F", "8f", 0.2328, 0.0264, 0.6227]], "relaxed_in": "r²SCAN", "starting_structure": "a calculated one from the Alexandria database"}, "ground_state": {"method": "r²SCAN", "program": "dft", "energy_above_hull_meV_per_atom": 93, "magnetic_order": "antiferromagnetic"}, "notes_on_the_results": {"notes": ["Electrons, whose edge lies at the zone-boundary point k = (0.5, 0.5, 0): 83 mₑ along c, 550 along b and over 100000 normal to the bc plane, with a harmonic mean of 220. Their density-of-states mass, with all bands and valleys, is 37.4 mₑ. At the edge's own wavevector, the next band of its spin lies 0.40 eV higher. Among the states within 0.1 eV of the edge, that vertical distance falls to about 0.37 eV.", "The valence band comes within 0.02 eV of its top at the zone-boundary point k = (0.5, 0.5, 0) too.", "Holes, whose edge lies at Γ: 2500 mₑ along b, 31000 at 2° from a and over 100000 at 2° from the normal to the ab plane, with a harmonic mean of 6800. Their band comes within 0.02 eV of that edge at the zone-boundary point k = (0.5, 0.5, 0), where the gap counts as direct. Their density-of-states mass, with all bands and valleys, is 48.2 mₑ. At the edge's own wavevector, the next band of its spin lies 0.09 eV lower. Among the states within 0.1 eV of the edge, that vertical distance is no smaller.", "The gap of these bands, 1.21 eV, is well under HSE06's, 3.88, so their edges may be other states than the real ones, or have other shapes.", "The remaining notes are on the crystal's structure and ground state.", "The ground state's moments on plutonium are the spins alone, without the orbital moments that spin–orbit coupling brings. The real moments on plutonium, and their order, may be quite different, or they may vanish."], "on_the_method": {"known_error": "We have no test on magnets or on bands as narrow as its electrons' and holes', whose masses depend strongly on the functional, and whose real carriers often hop as small polarons."}}, "run_times": {"this_property": ["r²SCAN single point with band energies, 5 runs (14 atoms, 196 k-points, spin-polarised): from 59 s (bands at 72 k-points) to 3.1 min (bands at 320 k-points) on 16 vCPUs (Intel Xeon), summing to 9.3 min.", "BoltzTraP2, band interpolation and Boltzmann transport (14 atoms, 12 bands, 72 irreducible k-points): 11 s on 4 vCPUs (Intel Xeon).", "Together these used 2.5 vCPU-hours."]}}